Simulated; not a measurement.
{"formula": "Y4PNSe2", "space_group": "P2/m", "property": "optical response and colour of a metal", "method": {"name": "r²SCAN", "program": "dft", "known_error": "In our tests on 21 metals, its reflectance near 633 nm missed the measured one by 4 percentage points in the median, but by 19 to 28 in copper, TiN and AuAl₂, and in an earlier test by 38 in VN."}, "notes": ["The spectrum is that of independent particles, without local fields or spin–orbit coupling. The free electrons' damping isn't calculated, but taken as 0.1 eV. The transitions between bands are smeared by 0.1 eV, and their lifetimes, which would smooth peaks and dips, are left out.", "A reflectance is a flat surface's at normal incidence, and the colour is that of its mirror reflection in daylight. They and ε are means over polarisations. The film is free-standing and has that mean ε, and the sunlight is AM1.5G. The sphere is far smaller than the wavelength, and a value for a range is a mean over photon energy. The dip is the lowest clear local minimum from 390 to 750 nm, and its place is only rough.", "The lowest plasmon is taken as the first energy at which ε₁ rises through zero with an ε₂ under 2, or under 5 if that zero is sharp. The strongest peak of energy loss can lie far higher. Over 8 eV ε₁ often grazes zero, so the plasmon can be many eV wide, and another zero could have counted. Its energy hasn't been tested against measurement."], "values": {"unscreened_plasma_energy_of_free_electrons_eV": 3.48, "least_unscreened_plasma_energy_over_polarisations_eV": 2.77, "polarisation_of_plasmon_and_onset": "in the direction in which the crystal conducts best", "lowest_plasmon_eV": 16.6, "interband_onset_eV": null, "reflectance_percent": {"450 nm": 25, "550 nm": 16, "633 nm": 22, "650 nm": 25}, "permittivity_at_633_nm": {"ε1": 1.8, "ε2": 3.5}, "dip_in_reflectance": {"wavelength_nm": 570, "reflectance_percent": 16}, "interband_ε2": {"0.5 eV": 22, "0.75 eV": 15, "1 eV": 7.3, "1.25 eV": 7.0, "1.5 eV": 6.6, "2 eV": 3.2, "3 eV": 5.0, "5 eV": 7.7}, "colour_CIELAB": {"L*": 49, "a*": 10, "b*": -12, "C*": 15}, "sunlight_absorbed_by_an_opaque_piece_percent": 62, "daylight_through_a_10_nm_film_percent": 71, "width_of_hyperbolic_range_eV": 0.0, "absorption_of_a_small_sphere_in_water_um2_per_um3": {"400 to 700 nm": 14, "700 to 1350 nm": 16}, "mean_interband_ε2_from_800_to_2500_nm": 11}, "structure": {"cell": {"a": 6.706, "b": 3.857, "c": 6.938, "beta": 108.67}, "sites": [["Y", "2m", 0.2818, 0, 0.7924], ["Y", "2n", 0.261, 0.5, 0.2152], ["P", "1a", 0, 0, 0], ["N", "1e", 0.5, 0.5, 0], ["Se", "1f", 0, 0.5, 0.5], ["Se", "1g", 0.5, 0, 0.5]], "relaxed_in": "r²SCAN", "starting_structure": "a calculated one from the Alexandria database"}, "ground_state": {"method": "r²SCAN", "program": "dft", "energy_above_hull_meV_per_atom": 88, "magnetic_order": "none"}, "notes_on_the_results": {"notes": ["The free electrons' plasma energy is 3.48 eV (3.9 at 6° from a, 3.6 along b and 2.8 nearly perpendicular to the ab plane). The plasmon is given for light polarised in the direction in which the crystal conducts best. That polarisation's ε₁ first rises through zero at 1.94 eV, but with an ε₂ of 2.8 that is too damped to count as a plasmon. With such a loss a zero counts only if its width is under a fifth of its energy, and this one's width is 0.61 eV. The lowest zero that is sharp, or has little loss, is the plasmon at 16.60 eV.", "Up to 8 eV, the mean ε₂ of the transitions between bands has local peaks of 21 at 0.5 eV and 8.8 at 5.6 eV. For light polarised in the direction in which the crystal conducts best, the ε₂ of the transitions between bands is already over 1 at 0.3 eV, the lowest energy that is looked at, so no onset is given. A clear window, in which it stays under 1 just above the plasmon, is looked for only where the plasmon lies under 5 eV.", "At 633 nm, depending on the polarisation, the reflectance runs from 20 to 24%, a contrast of 4 points.", "Between 0.5 and 5 eV, a small sphere of it in water absorbs with its most prominent peak at 1.75 eV, where its cross-section for each volume is 28 μm² per μm³ and ε is −1.5 + 4.4i for the polarisation that absorbs most. By 5 eV that cross-section has risen further, to 34. The sphere's plasmon needs ε₁ near −3.5 and a small ε₂.", "From 0.96 eV to 1.93 eV, ε₁ is negative for one polarisation and positive for another, and that is the widest of several such stretches. But to count as hyperbolic it has to be larger in size than ε₂ in both, and no such range is 0.05 eV wide. Within that stretch it comes nearest at 1.08 eV, where ε is −10 + 7.4i along a and 4.1 + 5.8i perpendicular to the ab plane."]}, "run_times": {"this_property": ["r²SCAN single point with independent-particle optics (8 atoms, 378 k-points, 113 bands, k·p interpolation between the k-points): 4.7 min on 4 vCPUs (Intel Xeon)."]}}